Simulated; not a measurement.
{"fragment": "Al(CH3)I", "formula": "AlCH3I", "face": "Al₃Sc(111)", "about": "Part of a network of reactions for the thermal atomic layer deposition of Al3Sc on itself. The slab was cut from the crystal at rev-vdW-DF2's lattice (a = 4.094 Å), and is 7.3 Å thick, with its lowest 50% of atoms held and Al and Sc outermost. In rev-vdW-DF2 it had the lowest surface energy of 9 endings of 5 low-index faces that aren't polar, each in its smallest cell, at chemical potentials midway between those of the film's equilibria with its two neighbouring solids. In rev-vdW-DF2's tests of this slab with Cl, CO and an adatom, a finer k-mesh than the energies' moved an energy of adsorption by up to 0.03 eV (2.3%), a wider cell (where the site was the same) by 0.04 eV (2.8%), and more held layers by 0.11 eV (7.6%), where the percentages are of those energies' mean size.", "method": "Plane-wave PAW DFT. rev-vdW-DF2 made the structures and vibrations, from starts that learned potentials proposed, and r²SCAN+rVV10, optB88-vdW and RPBE are single points on those structures. optB88-vdW is close kin to rev-vdW-DF2, so their agreement shows little, and RPBE has no dispersion, so it binds large fragments too weakly. A star marks what is adsorbed. Each fragment is alone in its cell on a clean face, where a film that grows is crowded and rough. Energies are electronic, with no zero-point energy unless they say so. The slab is Al48Sc16, with its lowest 32 atoms held, in a cell of 1.16 nm² by 25 Å, with a dipole correction. Its k-mesh is 2×2 shifted for structures and 3×3 shifted for energies, which are extrapolated from a Gaussian smearing of 0.2 eV. Each energy had a search for lower electronic states. rev-vdW-DF2's also tested for a magnet, and the other methods have spin only where it found one. Free molecules and solids were relaxed in rev-vdW-DF2 too, in cells and meshes of their own, and each method has one cutoff for them and the slab. Atoms count as bonded within 1.22 times the sum of their covalent radii plus 0.1 Å, and hollows of different stacking aren't told apart. Wavenumbers are with the slab held still, so by the reduced mass the stretch of a bond to one of its atoms is too low, by up to about half where that atom is much the lighter.", "search": "The learned potential PET-MAD relaxed 112 starts, which were made by docking it at random sites. It then tried 64 changes to the lowest. Another learned potential relaxed 144 more starts. DFT relaxed 5 of the proposed structures.", "known_errors": ["Against 9 binding energies of H, O and small molecules on Ru, Rh and Ir, derived from measurements, the mean absolute error was 0.33 eV (29% of the mean size) in rev-vdW-DF2, 0.49 (43%) in r²SCAN+rVV10, 0.33 (29%) in optB88-vdW and 0.29 (25%) in RPBE. In rev-vdW-DF2, all of them were too strong. RPBE's error is mostly that of NH₃ and two alkanes, which it binds too weakly or not at all. In rev-vdW-DF2, 7 differences between them of over 0.2 eV (0.61 on average) were 25% off, and 100% had the right sign. So rev-vdW-DF2 missed our pass mark (0.2 eV and 25%, with differences under 50% off and 85% right in sign). Trends between faces are barely tested. No measured case had a halogen, a precursor or a large ligand, or was on Mo or a compound.", "In all 26 whole reactions that were checked against tabulated enthalpies (of metal halides, carbonyls and RuO₄), all four methods put the way from the gaseous precursor to the film too far uphill, by a mean 1.6 to 1.9 eV a molecule (47% to 57% of the mean size). Their spread doesn't show this error, and how it's shared among the steps is unknown.", "A random 75 early fragments were searched again, about three times as hard and from another seed. In rev-vdW-DF2 that found a state over 0.1 eV lower (3% of a mean formation energy) in 6 of them, by at most 0.8 eV. The larger ones among them had had about 50 to 65 starts on PET-MAD, where later ones have 112."], "first_starts_that_became_something_else_on_PET-MAD": {"Al(CH3)* + I*": 24, "AlI* + CH3*": 2}, "formation_energy_eV": {"reaction": "Al(solid) + CH4(g) + HI(g) → Al(CH3)I* + H2(g)", "rev-vdW-DF2": -1.74, "r²SCAN+rVV10": -1.78, "optB88-vdW": -1.91, "RPBE": -1.09, "range": "0.82 eV, 50% of their mean size (0.17 eV without RPBE)", "signs": "agree"}, "in_rev-vdW-DF2": {"bonded": "Al to 2 Al and 1 Sc; I to 1 Sc", "bonds_to_the_slab_Å": {"Al1–Al(s)": [2.67, 2.67], "Al1–Sc(s)": [3.02], "I6–Sc(s)": [2.97]}, "own_bonds_Å": {"Al1–C2": 1.97, "C2–H3": 1.1, "C2–H4": 1.1, "C2–H5": 1.1, "Al1–I6": 2.71}, "bader_charge_e": -0.36, "bader_charges_e": {"Al1": 1.03, "C2": -0.72, "H3": 0.0, "H4": 0.01, "H5": 0.01, "I6": -0.7}, "work_function_eV": {"clean": 4.43, "with_it": 4.47}, "d_band_centre_of_the_bonded_atoms_when_clean_eV": 1.95, "largest_move_of_a_slab_atom_Å": 0.19, "wavenumbers_cm-1": "22 37 70 75 112 115 146 176 225 617 628 661 1159 1391 1394 2930 3013 3020", "poses_and_their_eV_above_it_on_the_structures_mesh": [["Al to 2 Al and 1 Sc; I to 1 Sc", 0.0], ["Al to 2 Al and 1 Sc; I to 1 Sc", 0.23]], "structure_Å": "Al1 0.00 0.00 2.04; C2 -0.99 0.59 3.63; H3 -1.91 1.12 3.35; H4 -1.26 -0.28 4.25; H5 -0.37 1.26 4.24; I6 2.21 -1.28 2.95; Sc(s) 1.91 -1.11 -0.01; Al(s) -1.01 -1.22 -0.10; Al(s) 0.55 1.48 -0.11"}, "run_times": ["a search for a fragment's poses with the learned potential PET-MAD (70 atoms): 486 s on 16 vCPUs (AMD EPYC).", "relaxations with a learned potential, and not DFT (70 atoms): 29 s on one shared H100.", "rev-vdW-DF2 relaxation of a slab, 6 runs (64 to 70 atoms): 17 to 127 s each on 16 vCPUs (AMD EPYC).", "rev-vdW-DF2 single point on a slab, with a search for lower electronic states, 3 runs (64 to 70 atoms): 14 to 242 s each on 16 vCPUs (AMD EPYC).", "r²SCAN+rVV10 single point on a slab, with a search for lower electronic states, 2 runs (64 to 70 atoms): 59 to 152 s each on 16 vCPUs (AMD EPYC).", "optB88-vdW single point on a slab, with a search for lower electronic states, 2 runs (64 to 70 atoms): 23 to 45 s each on 16 vCPUs (AMD EPYC).", "RPBE single point on a slab, with a search for lower electronic states, 2 runs (64 to 70 atoms): 12 to 33 s each on 16 vCPUs (AMD EPYC).", "rev-vdW-DF2 force constants of an adsorbate by finite differences in the DFT code (70 atoms): 476 s on 16 vCPUs (AMD EPYC)."]}